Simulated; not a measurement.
{"formula": "Y6Ge2Te3S", "space_group": "C2/m", "property": "Bader charges", "method": {"name": "r²SCAN+rVV10, with Bader's analysis of the density", "program": "our DFT code", "known_error": "In our tests on over 100 crystals, our DFT code's and VASP's mean charges of an element differed by 0.01 e in the median, and by about 0.3 e at most, in perchlorates, where our DFT code's match a calculation with all the electrons."}, "notes": ["A Bader charge is not an oxidation state: in a salt it's usually smaller, and in an alloy it also counts how the atoms share the space.", "Our own script averages the atoms' charges, and gives any maximum of the density on a bond between two like atoms of a non-metal or metalloid to those atoms.", "Electrons between the atoms, as in an electride, count as an atom's unless the density has a maximum there.", "The values leave out spin–orbit coupling."], "structure": {"cell": {"a": 18.503, "b": 4.177, "c": 8.514, "beta": 105.04}, "sites": [["Y", "4i", 0.1603, 0, 0.6007], ["Y", "4i", 0.173, 0, 0.0647], ["Y", "4i", 0.4917, 0, 0.269], ["Ge", "4i", 0.3344, 0, 0.1704], ["Te", "2a", 0, 0, 0], ["Te", "4i", 0.3349, 0, 0.6665], ["S", "2c", 0, 0, 0.5]], "relaxed_in": "r²SCAN+rVV10", "starting_structure": "a calculated one from the Alexandria database"}, "values": {"mean_charges_e": {"Y": 1.72, "Ge": -2.16, "Te": -1.43, "S": -1.67}, "mean_basin_volumes_Å3": {"Y": 16.5, "Ge": 34.9, "Te": 39.9, "S": 29.5}}, "ground_state": {"method": "r²SCAN+rVV10", "program": "our DFT code", "energy_above_hull_meV_per_atom": 15, "magnetic_order": "none"}, "run_times": {"this_property": ["Our DFT code, r²SCAN+rVV10 single point with Bader charges (12 atoms, 288 k-points): 19 s on 16 vCPUs (AMD EPYC)."]}}